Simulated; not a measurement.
{"material": "amorphous Si₇₂Ti₁₆Al₁₂ oxide", "nominal_atomic_percent": {"Al": 4.08, "O": 65.99, "Si": 24.49, "Ti": 5.44}, "how_its_cells_were_made": "The learned potential PET-MAD-S 1.6 cooled 6 melts of about 100 atoms (starting temperature 3900 to 4500 K) at 86 to 98 K/ps, with its pressure corrected to DFT's, to 45% of their starting temperature, and then to 300 K in a few ps. VASP, in r²SCAN+rVV10 without spin, then relaxed each glass's atoms and volume at 0 K. Springs kept the hot anions from pairing. So fast a quench leaves more disorder than a real glass has, and the composition may really crystallise or unmix.", "cell": "Number 4 of 6. One cell's values scatter about the glass's.", "atoms_in_the_cell": {"Al": 4, "O": 66, "Si": 24, "Ti": 6}, "structure": {"method": "A learned potential's quench, last relaxed in r²SCAN+rVV10 by our DFT code.", "cubic_cell_side_angstrom": 11.077, "positions_angstrom": {"Al": [[10.21, 7.7, 8.73], [0.48, 6.26, 10.69], [6.71, 0.56, 6.15], [8.11, 3.32, 1.25]], "O": [[4.14, 4.33, 10.14], [0.81, 0.78, 4.43], [9.28, 2.11, 0.93], [9.75, 6.82, 7.34], [1.38, 4.87, 10.15], [10.65, 0.65, 10.23], [10.38, 5.23, 5.29], [1.82, 1.15, 6.88], [8.52, 2.85, 4.74], [6.14, 2.16, 5.66], [3.45, 2.87, 8.0], [5.6, 10.09, 5.91], [10.97, 3.22, 3.17], [7.7, 7.25, 1.26], [8.64, 4.46, 2.62], [7.83, 3.65, 7.02], [6.79, 0.52, 2.76], [2.45, 9.44, 1.66], [7.32, 2.64, 9.36], [5.04, 8.23, 1.36], [3.26, 7.37, 3.11], [0.81, 7.04, 8.97], [1.44, 5.45, 3.01], [5.7, 5.75, 0.76], [4.27, 6.9, 10.01], [10.2, 9.64, 0.43], [8.26, 9.43, 3.22], [7.68, 5.27, 8.98], [9.73, 6.62, 10.13], [8.17, 0.04, 10.14], [9.45, 0.69, 3.24], [10.02, 4.07, 9.49], [0.56, 2.8, 0.21], [7.32, 0.52, 7.72], [8.51, 6.68, 3.8], [5.52, 4.34, 7.97], [2.45, 3.07, 2.16], [11.06, 9.69, 3.18], [10.77, 5.32, 1.02], [8.33, 4.82, 0.31], [6.0, 6.69, 3.22], [2.79, 2.48, 4.76], [4.21, 9.51, 9.94], [4.47, 9.68, 3.38], [5.52, 8.22, 7.98], [2.94, 8.07, 8.08], [10.33, 7.52, 2.17], [6.54, 2.66, 1.29], [0.93, 2.66, 8.67], [3.14, 10.92, 5.21], [1.23, 6.61, 6.48], [10.51, 7.94, 5.17], [1.13, 7.64, 0.39], [6.68, 7.45, 5.67], [3.86, 4.7, 3.58], [4.77, 2.18, 3.14], [6.83, 4.85, 4.93], [4.13, 8.31, 5.63], [7.93, 11.07, 5.14], [9.87, 9.36, 8.96], [0.43, 0.72, 1.71], [5.62, 0.77, 9.62], [4.71, 0.64, 1.05], [3.16, 5.68, 1.13], [2.74, 0.86, 9.48], [3.03, 5.47, 7.97]], "Si": [[7.2, 3.37, 5.56], [2.02, 6.75, 7.88], [8.95, 5.18, 9.95], [7.03, 3.92, 8.37], [9.67, 10.41, 10.16], [4.29, 5.66, 11.04], [7.19, 0.99, 9.23], [8.05, 11.01, 3.57], [5.72, 1.49, 2.02], [3.49, 3.1, 3.42], [3.0, 5.83, 2.76], [2.25, 1.83, 8.28], [7.01, 6.39, 4.44], [10.99, 0.26, 3.19], [10.72, 6.62, 6.07], [6.13, 7.05, 1.64], [3.99, 4.29, 8.52], [4.24, 8.19, 9.04], [3.75, 8.71, 2.28], [10.68, 1.5, 0.54], [4.21, 9.8, 4.95], [0.46, 3.62, 9.85], [5.58, 8.39, 6.38], [2.13, 1.11, 5.3]], "Ti": [[4.19, 0.18, 10.43], [9.08, 6.12, 1.74], [0.57, 8.95, 1.37], [9.68, 4.03, 4.13], [0.91, 4.06, 1.95], [9.65, 8.35, 3.65]]}}, "density": {"method": "The volume that VASP's r²SCAN+rVV10 gave after the learned potential's quench.", "known_error": "It was 4% from the measured density (root mean square) in 45 oxide glasses and dense films.", "g_per_cm3": 2.6}, "thermal_conductivity": {"method": "Calculated by the harmonic theory of Allen and Feldman, in r²SCAN+rVV10 without spin, by our plane-wave PAW DFT code. That relaxed the cell's atoms again at its volume, to 0.003 eV/Å, and found its force constants by perturbation theory, at 500 eV and Γ. They were interpolated to 4×4×4 wavevectors, with the long-ranged forces of the Born charges. A mode's diffusivity sums its couplings to the others by the heat flux, and we gave that sum's delta function a Gaussian's standard deviation of 1.5 meV, which is four spacings of the lower half of the modes. The modes have Bose–Einstein statistics, and the structure is frozen at every temperature. Anharmonicity, the long free paths of sound waves, any electrons' heat and a film's interfaces are left out.", "known_error": "It usually reads low, and it failed its check on films. For about 55 bulk oxide glasses at room temperature, it gave a median 0.8 of the measured value, and 0.65 to 1.1 for eight in ten. About a quarter of those were measured as diffusivities, which we multiplied by our own heat capacities. For 19 oxide and nitride films the median was 0.8 too, but that range was 0.5 to 1.6, and it predicted the changes between one laboratory's films no better than assuming none. In–Zn and In–Ga–Zn oxides read 0.45 to 0.75, and no oxide of Hf or Zr could be checked. Other temperatures are nearly unchecked, and the cold values can be much lower still, as Si₃N₄'s was at 100 K.", "at_300_k_w_per_m_k": 0.928, "along_x_y_and_z_at_300_k_w_per_m_k": [0.881, 0.965, 0.939], "by_temperature_w_per_m_k": {"100 K": 0.452, "150 K": 0.635, "200 K": 0.764, "250 K": 0.857, "300 K": 0.928, "400 K": 1.03, "500 K": 1.09, "600 K": 1.13}}, "dielectric_response": {"method": "Perturbation theory in r²SCAN+rVV10 by our DFT code, on a shifted 2×2×2 mesh, with the ions' part from the harmonic modes at Γ. One soft mode can dominate that part in a cell.", "known_error": "These weren't themselves checked against measurements. In 356 oxide cells both constants were a median 2% above those of a method in VASP, whose static constant erred by about 25% against measured oxides. That one was 1.6 to 1.8 times too high for five of nine films with much La or Zr, and only 0.4 to 0.6 of the four highest measured constants, those of Nb₂O₅, SrTa₂O₆, LaLuO₃ and a bismuth borate.", "electronic_dielectric_constant": 2.62, "static_dielectric_constant": 5.63, "mean_born_charges_e": {"Al": 2.77, "O": -1.76, "Si": 3.4, "Ti": 3.87}}, "run_times": ["r²SCAN+rVV10 relaxation, perturbation theory with a field and Allen–Feldman sums in our DFT code (100 atoms): 425 s on 16 vCPUs (AMD EPYC)."]}